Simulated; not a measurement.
{"formula": "Hf8Zr3", "space_group": "R-3m", "property": "Bader charges", "method": {"name": "r²SCAN, with Bader's analysis of an all-electron density by linearised augmented plane waves (LAPW), on the structure that was relaxed by PAW", "program": "The DFT code, after a first analysis in the DFT code", "known_error": "LAPW is used since a first analysis by PAW showed a very flat density between the atoms. There a small change of the density can create, remove or multiply the electrons outside the atoms, and the DFT code warns that even a small error or strain can change an atom's charge by over 1 e. We give no figure for LAPW's own error, and these values are for one functional, one volume and one k-mesh, and for its default basis. A larger basis can still change or remove a faint maximum."}, "notes": ["Sites are numbered by element in the order of the structure's list, and are given only where an element's atoms differ by 0.05 e or more.", "A Bader charge is not an oxidation state: in a salt it's usually smaller, and in an alloy it also counts how the atoms share the space.", "Our own script averages the atoms' charges, and gives any maximum of the density on a bond between two like atoms of a non-metal or metalloid to those atoms.", "Electrons between the atoms, as in an electride, count as an atom's unless the density has a maximum there.", "The values leave out spin–orbit coupling."], "values": {"mean_charges_e": {"Hf": -0.09, "Zr": 0.24}, "charges_of_unlike_sites_e": {"Hf1": -0.12, "Hf2": 0.0, "Hf3": -0.25, "Hf4": 0.02}, "mean_basin_volumes_Å3": {"Hf": 23.2, "Zr": 21.3}, "electrons_outside_the_atoms_per_formula_unit": 0.02}, "structure": {"cell": {"a": 3.176, "c": 85.64}, "sites": [["Hf", "6c", 0, 0, 0.0916], ["Hf", "6c", 0, 0, 0.1816], ["Hf", "6c", 0, 0, 0.3638], ["Hf", "6c", 0, 0, 0.4548], ["Zr", "3a", 0, 0, 0], ["Zr", "6c", 0, 0, 0.2725]], "relaxed_in": "r²SCAN", "starting_structure": "a calculated one from the Alexandria database"}, "ground_state": {"method": "r²SCAN", "program": "dft", "energy_above_hull_meV_per_atom": 98, "magnetic_order": "none"}, "notes_on_the_results": {"notes": ["The density has maxima away from the nuclei, whose 0.02 electrons per formula unit belong to no atom.", "Those maxima are faint: on the way to a nearby nucleus the density falls by at most 0.015%. The charges of a formula unit's atoms add up to the electrons outside the atoms, and so depend on them too.", "A run by PAW on the same build, with a cutoff of 700 eV, has 0.02 electrons per formula unit outside the atoms, and the same charges within 0.01 e."]}, "run_times": {"this_property": ["r²SCAN single point with Bader charges (11 atoms, 484 k-points): 2.1 min on 4 vCPUs (Intel Xeon).", "r²SCAN all-electron LAPW single point with Bader charges (11 atoms, 484 k-points): 5.8 min on 4 vCPUs (Intel Xeon).", "r²SCAN single point with Bader charges (11 atoms, 484 k-points, 700 eV cutoff): 91 s on 4 vCPUs (Intel Xeon).", "Together these used 38 vCPU-minutes."]}}